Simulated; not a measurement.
{"formula": "Nb6Zn6N", "space_group": "Fd-3m", "property": "relaxed structure and formation energy", "method": {"name": "r²SCAN", "program": "dft", "known_error": "On alloys and other crystals with few anions or none in our tests, it missed measured formation enthalpies by 0.05 eV per atom and volumes by 1.5% on average. Its competing phases and elements may have used any of our builds. Put on one zero, their energies agreed within 0.13 meV per atom in nine of ten, but about one magnetic run in fifty ended in another state."}, "notes": ["A learned potential took the relaxation's first steps, and DFT finished it. No distortion of lower symmetry was looked for, except any that an order of spins or orbitals brings, so the crystal may be unstable against one.", "In our tests the cohesive energies of 22 transition metals missed by 0.4 eV per atom on average, and a compound carries its elements' errors in proportion.", "The states at the Fermi level are averaged over about 0.1 eV.", "A label such as Zn1 counts that element's sites, in the structure's order.", "The formation energy is relative to bcc Nb, hcp Zn and N₂ molecules.", "Our list of phases has no other structure of this formula, so none was compared."], "structure": {"origin_choice": 2, "cell": {"a": 11.49}, "sites": [["Nb", "48f", 0.4348, 0.125, 0.125], ["Zn", "16c", 0, 0, 0], ["Zn", "32e", 0.2073, 0.2073, 0.2073], ["N", "8b", 0.375, 0.375, 0.375]], "relaxed_in": "r²SCAN", "before_relaxation": {"source": "a guess, made by putting other elements into another crystal's structure, and relaxing or resizing it with learned potentials", "space_group": "Fd-3m", "origin_choice": 2, "cell": {"a": 11.499}, "sites": [["Nb", "48f", 0.4342, 0.125, 0.125], ["Zn", "16c", 0, 0, 0], ["Zn", "32e", 0.2082, 0.2082, 0.2082], ["N", "8b", 0.375, 0.375, 0.375]]}}, "values": {"formation_energy_eV_per_atom": -0.459, "energy_above_hull_meV_per_atom": 0, "cohesive_energy_eV_per_atom": 4.47, "band_gap_eV": 0.0, "states_at_fermi_level_per_eV_per_atom": 0.37, "unenhanced_sommerfeld_coefficient_mJ_per_K2_per_mol_of_atoms": 0.87, "density_g_per_cm3": 8.44, "volume_Å3_per_atom": 14.59, "magnetic_order": "none", "dimensions_of_bonding": 3, "is_polar": false, "nearest_neighbours_Å": {"Nb–N": 2.19, "Zn–Zn": 2.48}, "neighbours": {"Nb": "1 N at 2.19 Å, 6 Zn (2 at 2.74 and 4 at 2.94 Å) and 8 Nb (4 at 3.03 and 4 at 3.09 Å)", "Zn1": "6 Zn at 2.48 Å and 6 Nb at 2.94 Å [icosahedron]", "Zn2": "6 Zn (3 at 2.48 and 3 at 2.68 Å) and 6 Nb (3 at 2.74 and 3 at 2.94 Å)", "N": "6 Nb at 2.19 Å [NNb₆ octahedron]"}, "lowest_mixture_of_other_formulas": [{"formula": "Nb3Zn2N", "space_group": "P4_132", "share_of_atoms": 0.462, "formation_energy_eV_per_atom": -0.673, "structure_is_by_analogy": true}, {"formula": "Nb6Zn7", "space_group": "R-3m", "share_of_atoms": 0.4, "formation_energy_eV_per_atom": -0.204, "structure_is_from": "the Materials Project"}, {"formula": "NbZn2", "space_group": "P6_3/mmc", "share_of_atoms": 0.139, "formation_energy_eV_per_atom": -0.232, "structure_is_from": "the Materials Project"}], "energy_above_that_mixture_meV_per_atom": -34}, "notes_on_the_results": {"notes": ["The hull is built from a list of measured and predicted phases of these elements, in the same method. Most of those were relaxed by a learned potential and then loosely by DFT, which in a few left the potential's cell as it was. Where a further search of such a phase's structure and magnetic order ended lower and lowers the hull, that result counts.", "The relaxed crystal is itself among the listed phases, one built by analogy with a form of Hf₆Zn₆N.", "No lower state came from starting with parallel spins."]}, "run_times": {"relaxation_and_ground_state": ["The learned potential PET-MAD, first guess at the structure, which DFT may not use (26 atoms): 24 s on 4 vCPUs (Intel Xeon).", "r²SCAN single point, 3 runs (26 atoms): from 18 s (5×5×5 k-mesh, light settings) to 36 s (3×3×3 k-mesh, spin-polarised) on 4 vCPUs (Intel Xeon), summing to 89 s.", "r²SCAN single point, 2 runs (26 atoms, 5×5×5 k-mesh, spin-polarised, light settings): 7 to 17 s each on 16 vCPUs.", "r²SCAN relaxation (26 atoms, 5×5×5 k-mesh, 4 steps): 9 s on 16 vCPUs (AMD EPYC).", "r²SCAN single point with band energies (26 atoms, 5×5×5 k-mesh, bands at 29 k-points): 7 s on 16 vCPUs (AMD EPYC).", "Together these used 18 vCPU-minutes."]}}